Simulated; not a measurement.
{"formula": "C28H22N4O2", "space_group": "P-1", "property": "relaxed structure and formation energy", "method": {"name": "r²SCAN+rVV10", "program": "dft", "known_error": "On molecular and organic crystals with hydrogen in our tests, none with a Hubbard U, it put 14 formation energies 0.1 eV per atom below their measured enthalpies, and made volumes 5% too small, on average. Its competing phases and elements may have used any of our builds. Put on one zero, their energies agreed within 0.13 meV per atom in nine of ten, but about one magnetic run in fifty ended in another state."}, "notes": ["The hull is built from a list of measured and predicted phases of these elements, in the same method. Most of those were relaxed by a learned potential and then loosely by DFT, which in a few left the potential's cell as it was.", "The formation energy leaves out zero-point energy, which matters with so much hydrogen, and in our tests those of compounds rich in N–H bonds lay 0.06 to 0.19 eV per atom below their measured enthalpies.", "The cohesive energy is relative to free atoms, and not to free molecules.", "An organic compound can lie far above the hull and still keep, since its bonds change only over high barriers.", "The groups are judged by their atoms' distances, and leave out bonds to metals.", "A label such as C1 counts that element's sites, in the structure's order.", "The formation energy is relative to graphite, H₂ molecules, O₂ molecules and N₂ molecules.", "Our list of phases has no other structure of this formula, so none was compared.", "In a crystal of molecules, the gap in r²SCAN+rVV10 was typically 35 to 45% narrower than by G₀W₀ in our tests."], "values": {"formation_energy_eV_per_atom": -0.026, "energy_above_hull_meV_per_atom": 229, "cohesive_energy_eV_per_atom": 5.24, "band_gap_eV": 2.69, "gap_is_direct": false, "least_direct_gap_eV": 2.71, "density_g_per_cm3": 1.4, "volume_Å3_per_atom": 9.46, "magnetic_order": "none", "covalent_groups_of_non_metals_per_formula_unit": {"C28H22N4O2": 1}, "dimensions_of_bonding": 0, "is_polar": false, "nearest_neighbours_Å": {"H–N": 1.03, "C–H": 1.08, "C–O": 1.23, "C–N": 1.29, "C–C": 1.38}, "neighbours": {"C1, C4, C5, C6, C7, C8, C9, C10, C11 and C14": "1 H at 1.08 Å and 2 C at 1.38 to 1.40 Å (C–C–C 119 to 121°)", "C2": "1 O at 1.23 Å, 1 N at 1.37 Å and 1 C at 1.49 Å", "C3 and C12": "3 C at 1.39 to 1.49 Å", "C13": "1 N at 1.29 Å and 2 C at 1.46 and 1.48 Å", "H1, H2, H3, H5, H6, H7, H8, H9, H10 and H11": "1 C at 1.08 Å", "H4": "1 N at 1.03 Å, facing 1 O at 1.89 Å (N–H···O 166°)", "O": "1 C at 1.23 Å", "N1": "1 H at 1.03 Å, 1 N at 1.34 Å and 1 C at 1.37 Å (N–N–C 122°)", "N2": "1 C at 1.29 Å and 1 N at 1.34 Å (C–N–N 119°)"}, "lowest_mixture_of_other_formulas": [{"formula": "C", "share_of_atoms": 0.473}, {"formula": "NH3·H2O", "space_group": "Pbca", "share_of_atoms": 0.25, "formation_energy_eV_per_atom": -0.675}, {"formula": "NH3", "space_group": "P2_13", "share_of_atoms": 0.143, "formation_energy_eV_per_atom": -0.365, "structure_is_from": "the Materials Project"}, {"formula": "CH4", "space_group": "I-43m", "share_of_atoms": 0.134, "formation_energy_eV_per_atom": -0.258, "structure_is_from": "the Materials Project"}], "energy_above_that_mixture_meV_per_atom": 229}, "structure": {"cell": {"a": 5.413, "b": 7.608, "c": 12.926, "alpha": 93.57, "beta": 94.08, "gamma": 89.73}, "sites": [["C", "2i", -0.0006, 0.2455, 0.041], ["C", "2i", 0.0231, 0.1248, 0.3612], ["C", "2i", 0.0271, 0.1801, 0.2524], ["C", "2i", 0.1759, 0.8783, 0.8138], ["C", "2i", 0.1896, 0.8461, 0.9183], ["C", "2i", 0.2021, 0.3035, 0.1061], ["C", "2i", 0.2176, 0.2714, 0.2111], ["C", "2i", 0.2457, 0.4224, 0.6805], ["C", "2i", 0.2584, 0.3845, 0.7845], ["C", "2i", 0.3586, 0.7716, 0.2373], ["C", "2i", 0.3695, 0.7323, 0.3411], ["C", "2i", 0.4334, 0.3661, 0.6179], ["C", "2i", 0.428, 0.4226, 0.51], ["C", "2i", 0.4566, 0.2883, 0.8257], ["H", "2i", 0.0111, 0.7297, 0.0409], ["H", "2i", 0.0907, 0.4973, 0.6484], ["H", "2i", 0.1137, 0.4326, 0.8327], ["H", "2i", 0.1603, 0.1479, 0.5121], ["H", "2i", 0.2042, 0.8479, 0.206], ["H", "2i", 0.2227, 0.7758, 0.3895], ["H", "2i", 0.3203, 0.9509, 0.7815], ["H", "2i", 0.3474, 0.8939, 0.9683], ["H", "2i", 0.3508, 0.3753, 0.0758], ["H", "2i", 0.3768, 0.3178, 0.2601], ["H", "2i", 0.4664, 0.2593, 0.907], ["O", "2i", 0.1111, -0.0016, 0.6201], ["N", "2i", 0.1651, 0.2058, 0.4422], ["N", "2i", 0.3002, 0.3501, 0.4302]], "relaxed_in": "r²SCAN+rVV10", "before_relaxation": {"source": "a measured one from the Crystallography Open Database", "space_group": "P-1", "cell": {"a": 5.495, "b": 7.598, "c": 12.975, "alpha": 92.02, "beta": 96.29, "gamma": 90.38}, "sites": [["C", "2i", 0.0101, 0.2494, 0.0443], ["C", "2i", 0.0366, 0.1209, 0.3616], ["C", "2i", 0.0407, 0.1782, 0.2532], ["C", "2i", 0.1622, 0.8761, 0.8143], ["C", "2i", 0.1762, 0.8402, 0.9171], ["C", "2i", 0.2117, 0.3017, 0.1102], ["C", "2i", 0.2295, 0.2662, 0.2141], ["C", "2i", 0.2446, 0.427, 0.6752], ["C", "2i", 0.2503, 0.389, 0.7784], ["C", "2i", 0.3802, 0.7693, 0.2321], ["C", "2i", 0.3836, 0.7301, 0.3347], ["C", "2i", 0.4278, 0.3694, 0.6187], ["C", "2i", 0.4278, 0.4222, 0.5103], ["C", "2i", 0.4382, 0.2908, 0.8245], ["H", "2i", 0.001, 0.722, 0.028], ["H", "2i", 0.115, 0.493, 0.641], ["H", "2i", 0.121, 0.43, 0.816], ["H", "2i", 0.159, 0.16, 0.501], ["H", "2i", 0.25, 0.835, 0.196], ["H", "2i", 0.255, 0.768, 0.373], ["H", "2i", 0.287, 0.934, 0.785], ["H", "2i", 0.323, 0.875, 0.96], ["H", "2i", 0.356, 0.355, 0.081], ["H", "2i", 0.367, 0.309, 0.262], ["H", "2i", 0.446, 0.267, 0.897], ["O", "2i", 0.0924, 0.0035, 0.6213], ["N", "2i", 0.1719, 0.2035, 0.4432], ["N", "2i", 0.3072, 0.3493, 0.4301]]}}, "measured": ["Measured at 100 K: a = 5.495 Å, b = 7.598 Å, c = 12.975 Å, α = 92.02°, β = 96.29° and γ = 90.38° (Dalton Transactions, 2009; COD 7002247). The relaxed volume is 1.5% smaller. In the measured cell, the relaxed fractional coordinates put every atom but H within 0.15 Å of its measured place, and every H within 0.31 Å. A measured place of H is often rough, above all where it was found with X-rays, which hardly see H and put it too near the atom that it is bonded to."], "notes_on_the_results": {"notes": ["DFT reaches this structure both by itself and after a learned potential has taken the relaxation's first steps. No distortion of lower symmetry was looked for, except any that an order of spins or orbitals brings, so the crystal may be unstable against one.", "The strongest bonds, judged by their lengths, form separate C₂₈H₂₂O₂N₄ groups, and the shortest contact between those is H–O at 1.89 Å. Between atoms other than H it is O–N at 2.90 Å.", "No moments survive from a start with parallel spins.", "The band gap is indirect, from the zone-boundary point k = (0, 0.5, 0) to the zone-boundary point k = (0.5, 0, −0.5). The least direct gap lies at the zone-boundary point k = (0.5, 0, −0.5). Here k is in the reciprocal axes of the conventional cell."]}, "run_times": {"relaxation_and_ground_state": ["The learned potential PET-MAD, first guess at the structure, which DFT may not use (56 atoms): 39 s on 4 vCPUs (AMD EPYC).", "r²SCAN+rVV10 single point, 2 runs (56 atoms, spin-polarised): 11 s (24 k-points) and 14 s (16 k-points) on 16 vCPUs (AMD EPYC).", "r²SCAN+rVV10 relaxation, 4 runs (56 atoms): from 10 s (20 k-points, 2 steps) to 46 s (16 k-points, 15 steps) on 16 vCPUs (AMD EPYC), summing to 1.8 min.", "r²SCAN+rVV10 single point with band energies, 3 runs (56 atoms, 20 k-points): from 8 s (bands at 15 k-points) to 25 s (bands at 110 k-points) on 16 vCPUs (AMD EPYC), summing to 55 s.", "Together these used 52 vCPU-minutes."]}}